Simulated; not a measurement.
{"series": "one dangling bond's passivants (at H107, a dangling bond on Ge, backed by three Ge) in a stack of HfO₂ on Ge(001), by the passivant", "what_changes": "the passivant", "about": "These values are gathered from the members' own records, and the series may have further members that aren't given here. A pair of members is compared in the methods that have both. The methods disagree on it if two put it in opposite orders, each by more than any stated margin, and it's otherwise too close to tell if one is within that margin. Signs are counted likewise. A percentage is null where the mean size is within the margin. Agreement between methods doesn't show that they're right.", "quantities": [{"quantity": "the energy that passivation takes up, in eV, with atoms exchanged with their elements and the Fermi level at mid-gap in Ge", "methods_and_checks": ["Plane-wave PAW DFT, with waves that fade out about a cutoff of 510 eV and end at 561, the one k-point (¼, ¼, ¼) and 0.01 eV of Gaussian smearing. The meta-GGA r²SCAN and the screened hybrid HSE06 each relaxed all the atoms, at a fixed lattice. The learned potential PET-MAD proposed the forms. Each defect is in its lowest held charge, and a group such as OH is whole unless a note says otherwise. A layer's band edges are calculated apart, in the same functional on a k-mesh, and lined up by the potential at its inner atoms. They are the bulk material's, and lack a thin layer's confinement, though a monolayer's are those of the lone sheet. A crystal's have r²SCAN's shift from spin–orbit coupling, which nothing else has, and a glass's lie in the tails of its bands. Against 10 measured activation energies of H₂'s reaction with dangling bonds and of the H's loss, with zero-point terms, HSE06 was 0.35 eV off on average (16% of their size). That missed our marks, but beat predicting no change between like cases. The others' mean misses were: HISS 0.36 eV (17%), r²SCAN 0.39 eV (18%). At the Si and Ge of a channel, its barriers counted from H₂ in the gas were on average 0.33 eV too low (21%), and its energies to free an H atom 0.48 eV too high (18%). Some of the measured barriers count from H₂ dissolved in the oxide, which could move that first error by 0.1 eV (6%) either way. Those are all in Si, SiGe, SiC or SiO₂, and no other material's, passivant's or step's energy was checked. r²SCAN's anharmonic X–H stretches were on average 2.6% from 12 measured ones, some of them on free surfaces. That failed our check, as it did no better between like cases than predicting no change. Against 10 measured levels of dangling bonds at Si and SiC under SiO₂, HSE06 was 0.58 eV off on average (28% of the gap). That failed our check, as it did no better between like cases than predicting no change. On Si its +1/0 levels were on average 0.31 eV too low (28%), and its 0/−1 levels 0.13 eV too high (12%). On SiC those of a C adatom over a second-layer C, which may not be the measured centre, were 2.01 eV too high (62%). Against 46 measured levels of main-group defects in bulk crystals, placed in the middle of such stacks' channels, HSE06 gave a value for 43, and was 0.13 eV off on average (7% of the gap). That missed our marks, but beat predicting no change between like cases. Against 24 measured levels of transition metals placed likewise, HSE06 was 0.18 eV off on average (13% of the gap). That passed our check. Against 9 measured levels in insulators, which are less surely assigned, HSE06 gave a value for 7, and was 0.54 eV off on average (8% of the insulator's calculated gap), mostly too low. That missed our marks, but beat predicting no change between like cases. Against 36 measured valence offsets at insulators, HSE06 was 0.73 eV off on average (36% of their size), mostly too low. That missed our marks, but beat predicting no change between like cases. HSE06's isotropic hyperfine couplings were a median of 22% from 9 measured ones. That missed our marks, but beat predicting no change between like cases. For HfO₂ on Ge(001), the HSE06 barrier for holes from Ge into amorphous HfO₂, as a mean over its interfaces, is 0.86 eV (32%) under the median of 6 laboratories' measurements, which span 0.6 eV. For HfO₂ on Ge(001), the HSE06 barrier for electrons from Ge into amorphous HfO₂, as a mean over its interfaces, is 1.05 eV (53%) over the median of 3 laboratories' measurements. "], "members": [{"member": "B in place of the Ge", "note": "At mid-gap HSE06 has the charge −1 when bare, and 0 with the passivant.", "HSE06": 1.45, "HISS": 1.4, "r²SCAN": 1.44}, {"member": "Cl", "note": "At mid-gap HSE06 has the charge −1 when bare, and 0 with the passivant. The stack was built round an H atom at this site, so a larger passivant may have less room than one that was there as the insulator grew. In HSE06 the passivant isn't only a cap, as it also bonds to other atoms: in charge 0, Hf199. Such a charge's energies aren't those of one bond. ", "HSE06": -1.89, "HISS": -2.26, "r²SCAN": -2.09}, {"member": "F", "note": "At mid-gap HSE06 has the charge −1 when bare, and 0 with the passivant. The stack was built round an H atom at this site, so a larger passivant may have less room than one that was there as the insulator grew. In HSE06 the passivant isn't only a cap, as it also bonds to other atoms: in charge 0, Hf199. Such a charge's energies aren't those of one bond.", "HSE06": -3.69, "HISS": -4.09, "r²SCAN": -3.8}, {"member": "H", "note": "At mid-gap HSE06 has the charge −1 when bare, and 0 with the passivant.", "HSE06": -0.47, "HISS": -0.72, "r²SCAN": -0.43}, {"member": "OH", "note": "At mid-gap HSE06 has the charge −1 when bare, and 0 with the passivant. The stack was built round an H atom at this site, so a larger passivant may have less room than one that was there as the insulator grew. In HSE06 the passivant isn't only a cap, as it also bonds to other atoms: in charge 0 and −1, Hf199. Such a charge's energies aren't those of one bond. In HSE06's charge −2 the passivant has left the defect's own atoms, and bonds to Hf199. With the passivant: In HSE06's charge −2 every held start rebonded, so that the defect left the site at which it was made, or spread into the glass. A level to a charge that stayed includes that rearrangement, which needn't be undone when the carrier returns. With the passivant: In r²SCAN charge 0 lies 0.32 eV lower, by its relaxation alone, once the defect has moved to a site nearby, which isn't counted here. With the passivant: In charge −2 the atoms ended in different forms in HSE06 and r²SCAN, so part of their difference is one of structure.", "HSE06": -3.46, "HISS": -3.89, "r²SCAN": -3.54}, {"member": "P in place of the Ge", "note": "At mid-gap HSE06 has the charge −1 when bare, and 0 with the passivant. ", "HSE06": -0.64, "HISS": -0.81, "r²SCAN": -0.56}, {"member": "SH", "note": "At mid-gap HSE06 has the charge −1 when bare, and 0 with the passivant. The stack was built round an H atom at this site, so a larger passivant may have less room than one that was there as the insulator grew. In HSE06 the passivant isn't only a cap, as it also bonds to other atoms: in charge 0, Hf199. Such a charge's energies aren't those of one bond. With the passivant: In r²SCAN charge 0 lies 0.59 eV lower, by its relaxation alone, once the defect has moved to a site nearby, which isn't counted here.", "HSE06": -1.37, "HISS": -1.79, "r²SCAN": -1.46}], "agreement": {"margin": 0.05, "all methods": {"on_each_member's_sign": {"agree": 7, "disagree": 0}, "on_each_pair's_order": {"agree": 21, "disagree": 0}}, "HISS against HSE06": {"on_each_member's_sign": {"agree": 7, "disagree": 0}, "on_each_pair's_order": {"agree": 21, "disagree": 0}, "mean_difference": -0.299, "mean_absolute_difference_as_percent_of_the_mean_size": 16.1, "mean_absolute_difference_in_changes_between_members_as_percent_of_their_mean_size": 7.9}, "r²SCAN against HSE06": {"on_each_member's_sign": {"agree": 7, "disagree": 0}, "on_each_pair's_order": {"agree": 21, "disagree": 0}, "mean_difference": -0.0529, "mean_absolute_difference_as_percent_of_the_mean_size": 4.7, "mean_absolute_difference_in_changes_between_members_as_percent_of_their_mean_size": 5.4}}}, {"quantity": "the level 0/−1 with the passivant, in eV over the valence edge of Ge", "methods_and_checks": ["Plane-wave PAW DFT, with waves that fade out about a cutoff of 510 eV and end at 561, the one k-point (¼, ¼, ¼) and 0.01 eV of Gaussian smearing. The meta-GGA r²SCAN and the screened hybrid HSE06 each relaxed all the atoms, at a fixed lattice. The learned potential PET-MAD proposed the forms. Each defect is in its lowest held charge, and a group such as OH is whole unless a note says otherwise. A layer's band edges are calculated apart, in the same functional on a k-mesh, and lined up by the potential at its inner atoms. They are the bulk material's, and lack a thin layer's confinement, though a monolayer's are those of the lone sheet. A crystal's have r²SCAN's shift from spin–orbit coupling, which nothing else has, and a glass's lie in the tails of its bands. Against 10 measured activation energies of H₂'s reaction with dangling bonds and of the H's loss, with zero-point terms, HSE06 was 0.35 eV off on average (16% of their size). That missed our marks, but beat predicting no change between like cases. The others' mean misses were: HISS 0.36 eV (17%), r²SCAN 0.39 eV (18%). At the Si and Ge of a channel, its barriers counted from H₂ in the gas were on average 0.33 eV too low (21%), and its energies to free an H atom 0.48 eV too high (18%). Some of the measured barriers count from H₂ dissolved in the oxide, which could move that first error by 0.1 eV (6%) either way. Those are all in Si, SiGe, SiC or SiO₂, and no other material's, passivant's or step's energy was checked. r²SCAN's anharmonic X–H stretches were on average 2.6% from 12 measured ones, some of them on free surfaces. That failed our check, as it did no better between like cases than predicting no change. Against 10 measured levels of dangling bonds at Si and SiC under SiO₂, HSE06 was 0.58 eV off on average (28% of the gap). That failed our check, as it did no better between like cases than predicting no change. On Si its +1/0 levels were on average 0.31 eV too low (28%), and its 0/−1 levels 0.13 eV too high (12%). On SiC those of a C adatom over a second-layer C, which may not be the measured centre, were 2.01 eV too high (62%). Against 46 measured levels of main-group defects in bulk crystals, placed in the middle of such stacks' channels, HSE06 gave a value for 43, and was 0.13 eV off on average (7% of the gap). That missed our marks, but beat predicting no change between like cases. Against 24 measured levels of transition metals placed likewise, HSE06 was 0.18 eV off on average (13% of the gap). That passed our check. Against 9 measured levels in insulators, which are less surely assigned, HSE06 gave a value for 7, and was 0.54 eV off on average (8% of the insulator's calculated gap), mostly too low. That missed our marks, but beat predicting no change between like cases. Against 36 measured valence offsets at insulators, HSE06 was 0.73 eV off on average (36% of their size), mostly too low. That missed our marks, but beat predicting no change between like cases. HSE06's isotropic hyperfine couplings were a median of 22% from 9 measured ones. That missed our marks, but beat predicting no change between like cases. For HfO₂ on Ge(001), the HSE06 barrier for holes from Ge into amorphous HfO₂, as a mean over its interfaces, is 0.86 eV (32%) under the median of 6 laboratories' measurements, which span 0.6 eV. For HfO₂ on Ge(001), the HSE06 barrier for electrons from Ge into amorphous HfO₂, as a mean over its interfaces, is 1.05 eV (53%) over the median of 3 laboratories' measurements. "], "members": [{"member": "B in place of the Ge", "HSE06": 0.6, "HISS": 0.8, "TASK": 0.54, "r²SCAN": 0.34}, {"member": "OH", "note": "In HSE06 these two charges are never the lowest together. The stack was built round an H atom at this site, so a larger passivant may have less room than one that was there as the insulator grew. In HSE06 the passivant isn't only a cap, as it also bonds to other atoms: in charge 0 and −1, Hf199. Such a charge's energies aren't those of one bond. In HSE06's charge −2 the passivant has left the defect's own atoms, and bonds to Hf199. With the passivant: In HSE06's charge −2 every held start rebonded, so that the defect left the site at which it was made, or spread into the glass. A level to a charge that stayed includes that rearrangement, which needn't be undone when the carrier returns. With the passivant: In r²SCAN charge 0 lies 0.32 eV lower, by its relaxation alone, once the defect has moved to a site nearby, which isn't counted here. With the passivant: In charge −2 the atoms ended in different forms in HSE06 and r²SCAN, so part of their difference is one of structure.", "HSE06": 1.63, "HISS": 1.91, "TASK": 1.85, "r²SCAN": 1.36}], "agreement": {"margin": 0.05, "HISS against HSE06": {"on_each_member's_sign": {"agree": 2, "disagree": 0}, "on_each_pair's_order": {"agree": 1, "disagree": 0}, "mean_difference": 0.24, "mean_absolute_difference_as_percent_of_the_mean_size": 21.5, "mean_absolute_difference_in_changes_between_members_as_percent_of_their_mean_size": 7.8}, "TASK against HSE06": {"on_each_member's_sign": {"agree": 2, "disagree": 0}, "on_each_pair's_order": {"agree": 1, "disagree": 0}, "mean_difference": 0.08, "mean_absolute_difference_as_percent_of_the_mean_size": 12.6, "mean_absolute_difference_in_changes_between_members_as_percent_of_their_mean_size": 27.2}, "r²SCAN against HSE06": {"on_each_member's_sign": {"agree": 2, "disagree": 0}, "on_each_pair's_order": {"agree": 1, "disagree": 0}, "mean_difference": -0.265, "mean_absolute_difference_as_percent_of_the_mean_size": 23.8, "mean_absolute_difference_in_changes_between_members_as_percent_of_their_mean_size": 1.0}}}, {"quantity": "the level −1/−2 with the passivant, in eV over the valence edge of Ge", "methods_and_checks": ["Plane-wave PAW DFT, with waves that fade out about a cutoff of 510 eV and end at 561, the one k-point (¼, ¼, ¼) and 0.01 eV of Gaussian smearing. The meta-GGA r²SCAN and the screened hybrid HSE06 each relaxed all the atoms, at a fixed lattice. The learned potential PET-MAD proposed the forms. Each defect is in its lowest held charge, and a group such as OH is whole unless a note says otherwise. A layer's band edges are calculated apart, in the same functional on a k-mesh, and lined up by the potential at its inner atoms. They are the bulk material's, and lack a thin layer's confinement, though a monolayer's are those of the lone sheet. A crystal's have r²SCAN's shift from spin–orbit coupling, which nothing else has, and a glass's lie in the tails of its bands. Against 10 measured activation energies of H₂'s reaction with dangling bonds and of the H's loss, with zero-point terms, HSE06 was 0.35 eV off on average (16% of their size). That missed our marks, but beat predicting no change between like cases. The others' mean misses were: HISS 0.36 eV (17%), r²SCAN 0.39 eV (18%). At the Si and Ge of a channel, its barriers counted from H₂ in the gas were on average 0.33 eV too low (21%), and its energies to free an H atom 0.48 eV too high (18%). Some of the measured barriers count from H₂ dissolved in the oxide, which could move that first error by 0.1 eV (6%) either way. Those are all in Si, SiGe, SiC or SiO₂, and no other material's, passivant's or step's energy was checked. r²SCAN's anharmonic X–H stretches were on average 2.6% from 12 measured ones, some of them on free surfaces. That failed our check, as it did no better between like cases than predicting no change. Against 10 measured levels of dangling bonds at Si and SiC under SiO₂, HSE06 was 0.58 eV off on average (28% of the gap). That failed our check, as it did no better between like cases than predicting no change. On Si its +1/0 levels were on average 0.31 eV too low (28%), and its 0/−1 levels 0.13 eV too high (12%). On SiC those of a C adatom over a second-layer C, which may not be the measured centre, were 2.01 eV too high (62%). Against 46 measured levels of main-group defects in bulk crystals, placed in the middle of such stacks' channels, HSE06 gave a value for 43, and was 0.13 eV off on average (7% of the gap). That missed our marks, but beat predicting no change between like cases. Against 24 measured levels of transition metals placed likewise, HSE06 was 0.18 eV off on average (13% of the gap). That passed our check. Against 9 measured levels in insulators, which are less surely assigned, HSE06 gave a value for 7, and was 0.54 eV off on average (8% of the insulator's calculated gap), mostly too low. That missed our marks, but beat predicting no change between like cases. Against 36 measured valence offsets at insulators, HSE06 was 0.73 eV off on average (36% of their size), mostly too low. That missed our marks, but beat predicting no change between like cases. HSE06's isotropic hyperfine couplings were a median of 22% from 9 measured ones. That missed our marks, but beat predicting no change between like cases. For HfO₂ on Ge(001), the HSE06 barrier for holes from Ge into amorphous HfO₂, as a mean over its interfaces, is 0.86 eV (32%) under the median of 6 laboratories' measurements, which span 0.6 eV. For HfO₂ on Ge(001), the HSE06 barrier for electrons from Ge into amorphous HfO₂, as a mean over its interfaces, is 1.05 eV (53%) over the median of 3 laboratories' measurements. "], "members": [{"member": "B in place of the Ge"}, {"member": "OH", "note": "In HSE06 these two charges are never the lowest together. The stack was built round an H atom at this site, so a larger passivant may have less room than one that was there as the insulator grew. In HSE06 the passivant isn't only a cap, as it also bonds to other atoms: in charge 0 and −1, Hf199. Such a charge's energies aren't those of one bond. In HSE06's charge −2 the passivant has left the defect's own atoms, and bonds to Hf199. With the passivant: In HSE06's charge −2 every held start rebonded, so that the defect left the site at which it was made, or spread into the glass. A level to a charge that stayed includes that rearrangement, which needn't be undone when the carrier returns. With the passivant: In r²SCAN charge 0 lies 0.32 eV lower, by its relaxation alone, once the defect has moved to a site nearby, which isn't counted here. With the passivant: In charge −2 the atoms ended in different forms in HSE06 and r²SCAN, so part of their difference is one of structure.", "HSE06": 0.47, "HISS": 0.66, "TASK": 0.03, "r²SCAN": 0.48}]}, {"quantity": "the binding energy against the free atoms or radicals, in eV, with the Fermi level at mid-gap in Ge", "methods_and_checks": ["Plane-wave PAW DFT, with waves that fade out about a cutoff of 510 eV and end at 561, the one k-point (¼, ¼, ¼) and 0.01 eV of Gaussian smearing. The meta-GGA r²SCAN and the screened hybrid HSE06 each relaxed all the atoms, at a fixed lattice. The learned potential PET-MAD proposed the forms. Each defect is in its lowest held charge, and a group such as OH is whole unless a note says otherwise. A layer's band edges are calculated apart, in the same functional on a k-mesh, and lined up by the potential at its inner atoms. They are the bulk material's, and lack a thin layer's confinement, though a monolayer's are those of the lone sheet. A crystal's have r²SCAN's shift from spin–orbit coupling, which nothing else has, and a glass's lie in the tails of its bands. Against 10 measured activation energies of H₂'s reaction with dangling bonds and of the H's loss, with zero-point terms, HSE06 was 0.35 eV off on average (16% of their size). That missed our marks, but beat predicting no change between like cases. The others' mean misses were: HISS 0.36 eV (17%), r²SCAN 0.39 eV (18%). At the Si and Ge of a channel, its barriers counted from H₂ in the gas were on average 0.33 eV too low (21%), and its energies to free an H atom 0.48 eV too high (18%). Some of the measured barriers count from H₂ dissolved in the oxide, which could move that first error by 0.1 eV (6%) either way. Those are all in Si, SiGe, SiC or SiO₂, and no other material's, passivant's or step's energy was checked. r²SCAN's anharmonic X–H stretches were on average 2.6% from 12 measured ones, some of them on free surfaces. That failed our check, as it did no better between like cases than predicting no change. Against 10 measured levels of dangling bonds at Si and SiC under SiO₂, HSE06 was 0.58 eV off on average (28% of the gap). That failed our check, as it did no better between like cases than predicting no change. On Si its +1/0 levels were on average 0.31 eV too low (28%), and its 0/−1 levels 0.13 eV too high (12%). On SiC those of a C adatom over a second-layer C, which may not be the measured centre, were 2.01 eV too high (62%). Against 46 measured levels of main-group defects in bulk crystals, placed in the middle of such stacks' channels, HSE06 gave a value for 43, and was 0.13 eV off on average (7% of the gap). That missed our marks, but beat predicting no change between like cases. Against 24 measured levels of transition metals placed likewise, HSE06 was 0.18 eV off on average (13% of the gap). That passed our check. Against 9 measured levels in insulators, which are less surely assigned, HSE06 gave a value for 7, and was 0.54 eV off on average (8% of the insulator's calculated gap), mostly too low. That missed our marks, but beat predicting no change between like cases. Against 36 measured valence offsets at insulators, HSE06 was 0.73 eV off on average (36% of their size), mostly too low. That missed our marks, but beat predicting no change between like cases. HSE06's isotropic hyperfine couplings were a median of 22% from 9 measured ones. That missed our marks, but beat predicting no change between like cases. For HfO₂ on Ge(001), the HSE06 barrier for holes from Ge into amorphous HfO₂, as a mean over its interfaces, is 0.86 eV (32%) under the median of 6 laboratories' measurements, which span 0.6 eV. For HfO₂ on Ge(001), the HSE06 barrier for electrons from Ge into amorphous HfO₂, as a mean over its interfaces, is 1.05 eV (53%) over the median of 3 laboratories' measurements. "], "members": [{"member": "Cl", "note": "At mid-gap HSE06 has the charge −1 when bare, and 0 with the passivant. The stack was built round an H atom at this site, so a larger passivant may have less room than one that was there as the insulator grew. In HSE06 the passivant isn't only a cap, as it also bonds to other atoms: in charge 0, Hf199. Such a charge's energies aren't those of one bond. ", "HSE06": 3.2, "HISS": 3.47, "r²SCAN": 3.38}, {"member": "F", "note": "At mid-gap HSE06 has the charge −1 when bare, and 0 with the passivant. The stack was built round an H atom at this site, so a larger passivant may have less room than one that was there as the insulator grew. In HSE06 the passivant isn't only a cap, as it also bonds to other atoms: in charge 0, Hf199. Such a charge's energies aren't those of one bond.", "HSE06": 4.47, "HISS": 4.73, "r²SCAN": 4.66}, {"member": "H", "note": "At mid-gap HSE06 has the charge −1 when bare, and 0 with the passivant.", "HSE06": 2.74, "HISS": 2.98, "r²SCAN": 2.76}, {"member": "OH", "note": "At mid-gap HSE06 has the charge −1 when bare, and 0 with the passivant. The stack was built round an H atom at this site, so a larger passivant may have less room than one that was there as the insulator grew. In HSE06 the passivant isn't only a cap, as it also bonds to other atoms: in charge 0 and −1, Hf199. Such a charge's energies aren't those of one bond. In HSE06's charge −2 the passivant has left the defect's own atoms, and bonds to Hf199. With the passivant: In HSE06's charge −2 every held start rebonded, so that the defect left the site at which it was made, or spread into the glass. A level to a charge that stayed includes that rearrangement, which needn't be undone when the carrier returns. With the passivant: In r²SCAN charge 0 lies 0.32 eV lower, by its relaxation alone, once the defect has moved to a site nearby, which isn't counted here. With the passivant: In charge −2 the atoms ended in different forms in HSE06 and r²SCAN, so part of their difference is one of structure.", "HSE06": 3.85, "HISS": 4.12, "r²SCAN": 3.99}, {"member": "SH", "note": "At mid-gap HSE06 has the charge −1 when bare, and 0 with the passivant. The stack was built round an H atom at this site, so a larger passivant may have less room than one that was there as the insulator grew. In HSE06 the passivant isn't only a cap, as it also bonds to other atoms: in charge 0, Hf199. Such a charge's energies aren't those of one bond. With the passivant: In r²SCAN charge 0 lies 0.59 eV lower, by its relaxation alone, once the defect has moved to a site nearby, which isn't counted here.", "HSE06": 2.72, "HISS": 3.03, "r²SCAN": 2.9}], "agreement": {"margin": 0.05, "all methods": {"on_each_member's_sign": {"agree": 5, "disagree": 0}, "on_each_pair's_order": {"agree": 9, "disagree": 0, "too_close_to_tell": 1}}, "HISS against HSE06": {"on_each_member's_sign": {"agree": 5, "disagree": 0}, "on_each_pair's_order": {"agree": 9, "disagree": 0, "too_close_to_tell": 1}, "mean_difference": 0.27, "mean_absolute_difference_as_percent_of_the_mean_size": 8.0, "mean_absolute_difference_in_changes_between_members_as_percent_of_their_mean_size": 3.3}, "r²SCAN against HSE06": {"on_each_member's_sign": {"agree": 5, "disagree": 0}, "on_each_pair's_order": {"agree": 9, "disagree": 0, "too_close_to_tell": 1}, "mean_difference": 0.142, "mean_absolute_difference_as_percent_of_the_mean_size": 4.2, "mean_absolute_difference_in_changes_between_members_as_percent_of_their_mean_size": 8.2}}}]}